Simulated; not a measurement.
{"material": "ZrO2 with In on 6.25% of the cation sites and compensating vacancies on 1.56% of the O sites, as a (001) film at -2% biaxial strain", "wanted": "its permittivity, stiffness and piezoelectric constants", "series": ["ZrO2 with 2 X on cation sites and 1 anion vacancy, in a cell of 32 formula units, as a (001) film at -2% strain: the element X changes", "Fluorite oxides with 2 In on cation sites and 1 anion vacancy, in a cell of 32 formula units, as a (001) film at -2% strain: the host changes", "ZrO2 with 2 In on cation sites and 1 anion vacancy, in a cell of 32 formula units, as a (001) film: the strain changes"], "method": "Plane-wave PAW DFT in our DFT code, at 0 K, in a neutral periodic cell of 32 formula units, Zr30In2O63, with a smooth cutoff centred at 570 eV (510 in HSE06). Structures were searched with the learned potential PET-MAD, and relaxed on the forces of r²SCAN+rVV10. The cations are in one fixed quasi-random arrangement. Vacancies and guest anions are on the lowest sites that a search of each stress-free phase found. The search for the tetragonal phase leans against forms in which Hf and Zr lose their eighth bond, so such a form can lie lower. The film is a bulk cell with no surfaces, whose plane is held at this strain from the same composition's stress-free polar phase (positive is tensile). It can stretch and shear out of that plane. The other phases are clamped to that plane, each in the lowest of the orientations that fit it best. One that wasn't found may last in an orientation that fits less well. Values in r²SCAN, PBEsol and LDA are each relaxed again in that functional, on its own lattice. Gaps are between the last filled and the first empty level on four k-points that include Γ, after a search for lower electronic states, and HSE06's are on the r²SCAN+rVV10 structures. Optical permittivities and Born charges are by perturbation theory, on k-points that our DFT code refines. The ions' harmonic response, the stiffness and the Berry phases are by finite differences on the k-point (¼, ¼, ¼).", "definitions": "Permittivities are relative and at fixed strain, stiffnesses are at fixed field, and piezoelectric constants are the proper ones. All are those of one domain, with no part from moving walls, hopping defects or a change of phase. Axes 1, 2 and 3 are x, y and z, which lie along or near each cell's a, b and c. In the polar phase a is the long axis, and c points along the polarisation as counted from the fluorite structure. The tetragonal phase has a cell like the fluorite's, and its fourfold axis is that of its largest shift, which is usually a. d33f is along the normal of the film, with the plane across it clamped. A mean is a third of the trace. Stiffnesses are the slopes of the stress in the strained state, and C13 is that of σ3. The effective polar frequency is that at which one vibration with all the Born charges' strength would give the ions' part of the permittivity. The shifts are means along axis 3, for a field or a strain along it, and linearity is tested only there. Coordinations are Hoppe's effective ones.", "known_errors": ["Mean errors of r²SCAN+rVV10 against measurements at room temperature, with marks that were set beforehand: monoclinic and polar fluorites' static permittivity, 17% on 4 values (mark 25%); bulk yttria-stabilised zirconia's static permittivity, 21% on 4 values (mark 20%) and 44% on 1 change with doping, which misses; doped tetragonal and cubic films' static permittivity, 41% on 6 values (mark 25%), which misses; yttria-stabilised zirconia's optical permittivity, 9% on 1 value (mark 10%).", "For HfO2 and its alloys alone, the sizes were off by these amounts: static permittivity −31 to +145% (8 values).", "For ZrO2 and its alloys alone, the sizes were off by these amounts: static permittivity −11 to +27% (6 values); optical permittivity +9% (1 value).", "Laboratories differ by up to about half on these permittivities. Stiffnesses, piezoelectric constants, strained films and uncompensated vacancies weren't checked against measurements.", "Against denser k-meshes, in one or two doped cells, the semilocal permittivities, stiffnesses and e33 moved by 0.2% at most, and the shears' e by under 2%, but the one k-point splits tetragonal HfO2's two equal principal values by up to 6%.", "In 16 polar cells VASP, along our DFT code's patterns of shifts, differed on average by 2.9% in the ions' part of ε33, 3.7% in e33 and 0.6% in C33.", "In 3 doped hafnias, the standard deviation between two or three quasi-random arrangements was 0 to 2% in the monoclinic phase's mean static permittivity, 1 to 5% in the polar one's, 18 to 39% in the tetragonal one's and 7 to 43% in e33.", "In 5 doped zirconias, the standard deviation between two or three quasi-random arrangements was 0 to 1% in the monoclinic phase's mean static permittivity, 1 to 10% in the polar one's, 2 to 7% in the tetragonal one's and 3 to 32% in e33."], "doubts": ["Some of these results are doubtful; see the notes after them."], "phases": {"polar orthorhombic (Pca2₁)": {"mean_static_permittivity": {"r²SCAN+rVV10": 23.2, "r²SCAN": 23.7, "PBEsol": 24.4, "LDA": 23.2}, "static_permittivity_normal_to_the_film": {"r²SCAN+rVV10": 26.5, "r²SCAN": 27.0, "PBEsol": 27.3, "LDA": 26.3}, "static_permittivity_11_22_33": {"r²SCAN+rVV10": [19.6, 23.4, 26.5], "r²SCAN": [20.1, 24.1, 27.0], "PBEsol": [20.8, 25.2, 27.3], "LDA": [19.6, 23.8, 26.3]}, "mean_optical_permittivity": {"r²SCAN+rVV10": 5.0, "r²SCAN": 4.98, "PBEsol": 5.46, "LDA": 5.44}, "e33_C_per_m2": {"r²SCAN+rVV10": -0.72, "r²SCAN": -0.53, "PBEsol": -0.67, "LDA": -0.93}, "e31_C_per_m2": {"r²SCAN+rVV10": -0.68, "r²SCAN": -0.81, "PBEsol": -0.64, "LDA": -0.42}, "e32_C_per_m2": {"r²SCAN+rVV10": -1.72, "r²SCAN": -1.64, "PBEsol": -1.61, "LDA": -1.65}, "e15_C_per_m2": {"r²SCAN+rVV10": 0.03, "r²SCAN": 0.0, "PBEsol": 0.03, "LDA": 0.09}, "e24_C_per_m2": {"r²SCAN+rVV10": 0.82, "r²SCAN": 0.81, "PBEsol": 0.86, "LDA": 0.89}, "d33f_pm_per_V": {"r²SCAN+rVV10": -1.77, "r²SCAN": -1.29, "PBEsol": -1.69, "LDA": -2.23}, "C11_C22_C33_GPa": {"r²SCAN+rVV10": [425, 387, 408], "r²SCAN": [414, 388, 409], "PBEsol": [409, 373, 395], "LDA": [436, 391, 413]}, "C23_C13_C12_GPa": {"r²SCAN+rVV10": [150, 138, 195], "r²SCAN": [149, 132, 187], "PBEsol": [148, 137, 189], "LDA": [156, 152, 207]}, "C44_C55_C66_GPa": {"r²SCAN+rVV10": [85, 90, 129], "r²SCAN": [84, 86, 125], "PBEsol": [79, 85, 122], "LDA": [82, 91, 129]}, "gap_eV": {"r²SCAN+rVV10": 3.83, "r²SCAN": 3.9, "PBEsol": 3.41, "LDA": 3.39, "HSE06": 4.95}, "lattice_constants_A": {"r²SCAN+rVV10": [5.164, 4.968, 5.17], "r²SCAN": [5.18, 4.978, 5.181], "PBEsol": [5.152, 4.959, 5.16], "LDA": [5.108, 4.924, 5.124]}, "what_explains_them_in_r²SCAN+rVV10": {"angles_deg": [90.2, 89.9, 90.0], "volume_per_cation_site_A3": 33.16, "density_g_per_cm3": 6.22, "by_element": {"In": {"coordination": 6.1, "bond_A": 2.163, "bader_charge_e": 2.01, "mean_born_charge_e": 3.65, "shift_against_O_pm_per_MV_per_cm": 1.0, "shift_against_O_pm_per_percent_of_strain": -0.93}, "Zr": {"coordination": 6.7, "bond_A": 2.129, "bader_charge_e": 2.68, "mean_born_charge_e": 5.35, "shift_against_O_pm_per_MV_per_cm": 0.87, "shift_against_O_pm_per_percent_of_strain": -0.71}, "O": {"coordination": 3.4, "bond_A": 2.129, "bader_charge_e": -1.34, "mean_born_charge_e": -2.66}}, "mean_stress_in_the_plane_GPa": -9.5, "anions'_mean_polar_shift_A": 0.282, "vacancies'_and_guest_anions'_sites": [{"what": "anion vacancy", "bonded_sites": ["In", "Zr", "Zr"], "nearest_dopant_A": 2.2}], "effective_polar_frequency_per_cm": 319, "ions'_part_of_the_permittivity_33": {"linear": 21.5, "between fields of ±1 MV/cm": 21.5}, "with_the_ions_clamped": {"e33_C_per_m2": 0.65, "C33_GPa": 439}, "ions'_part_of_e33_C_per_m2": {"linear": -1.38, "between strains of ±0.5%": -1.38}}}, "tetragonal (P4₂/nmc)": {"orientation": "It has its fourfold axis in the film's plane.", "mean_static_permittivity": {"r²SCAN+rVV10": 37.4, "r²SCAN": 41.4, "PBEsol": 40.5, "LDA": 34.4}, "static_permittivity_normal_to_the_film": {"r²SCAN+rVV10": 50.2, "r²SCAN": 57.4, "PBEsol": 54.4, "LDA": 43.4}, "static_permittivity's_principal_values": {"r²SCAN+rVV10": [19.2, 42.3, 50.6], "r²SCAN": [19.1, 47.0, 58.1], "PBEsol": [20.7, 46.0, 54.9], "LDA": [21.0, 38.7, 43.6]}, "mean_optical_permittivity": {"r²SCAN+rVV10": 5.07, "r²SCAN": 5.05, "PBEsol": 5.55, "LDA": 5.55}, "gap_eV": {"r²SCAN+rVV10": 4.16, "r²SCAN": 4.18, "PBEsol": 3.6, "LDA": 3.6, "HSE06": 5.25}, "lattice_constants_A": {"r²SCAN+rVV10": [5.164, 4.968, 5.126], "r²SCAN": [5.18, 4.978, 5.138], "PBEsol": [5.152, 4.959, 5.114], "LDA": [5.108, 4.924, 5.071]}, "share_of_Hf_and_Zr_with_eight_bonds_of_those_that_vacancies_allow": {"r²SCAN+rVV10": 1.0, "r²SCAN": 1.0, "PBEsol": 1.0, "LDA": 1.0}, "what_explains_them_in_r²SCAN+rVV10": {"angles_deg": [89.8, 90.0, 90.0], "volume_per_cation_site_A3": 32.87, "density_g_per_cm3": 6.274, "by_element": {"In": {"coordination": 6.4, "bond_A": 2.194, "bader_charge_e": 2.02, "mean_born_charge_e": 3.64, "shift_against_O_pm_per_MV_per_cm": 1.56}, "Zr": {"coordination": 6.9, "bond_A": 2.149, "bader_charge_e": 2.69, "mean_born_charge_e": 5.44, "shift_against_O_pm_per_MV_per_cm": 1.69}, "O": {"coordination": 3.5, "bond_A": 2.151, "bader_charge_e": -1.35, "mean_born_charge_e": -2.71}}, "mean_stress_in_the_plane_GPa": -7.2, "anions'_mean_tetragonal_shift_along_a_b_c_A": [0.23, 0.0, 0.01], "vacancies'_and_guest_anions'_sites": [{"what": "anion vacancy", "bonded_sites": ["In", "Zr", "Zr", "Zr"], "nearest_dopant_A": 2.1}], "effective_polar_frequency_per_cm": 241, "ions'_part_of_the_permittivity_33": {"linear": 44.9, "between fields of ±1 MV/cm": 44.8}}}, "monoclinic (P2₁/c)": {"orientation": "It has its long axis (when stress-free) along the film's normal and its twofold axis in the film's plane.", "mean_static_permittivity": {"r²SCAN+rVV10": 18.5, "r²SCAN": 18.8, "PBEsol": 19.3, "LDA": 18.3}, "static_permittivity_normal_to_the_film": {"r²SCAN+rVV10": 15.9, "r²SCAN": 16.1, "PBEsol": 16.5, "LDA": 15.6}, "static_permittivity's_principal_values": {"r²SCAN+rVV10": [15.6, 19.4, 20.4], "r²SCAN": [15.8, 19.9, 20.7], "PBEsol": [16.2, 20.4, 21.4], "LDA": [15.5, 19.1, 20.3]}, "mean_optical_permittivity": {"r²SCAN+rVV10": 4.86, "r²SCAN": 4.82, "PBEsol": 5.28, "LDA": 5.27}, "gap_eV": {"r²SCAN+rVV10": 3.83, "r²SCAN": 3.9, "PBEsol": 3.38, "LDA": 3.36, "HSE06": 4.94}, "lattice_constants_A": {"r²SCAN+rVV10": [5.164, 4.968, 5.378], "r²SCAN": [5.18, 4.978, 5.409], "PBEsol": [5.152, 4.959, 5.385], "LDA": [5.108, 4.924, 5.336]}, "what_explains_them_in_r²SCAN+rVV10": {"angles_deg": [97.8, 90.0, 90.0], "volume_per_cation_site_A3": 34.17, "density_g_per_cm3": 6.035, "by_element": {"In": {"coordination": 5.9, "bond_A": 2.151, "bader_charge_e": 2.0, "mean_born_charge_e": 3.55, "shift_against_O_pm_per_MV_per_cm": 0.54}, "Zr": {"coordination": 6.6, "bond_A": 2.121, "bader_charge_e": 2.67, "mean_born_charge_e": 5.28, "shift_against_O_pm_per_MV_per_cm": 0.45}, "O": {"coordination": 3.4, "bond_A": 2.122, "bader_charge_e": -1.34, "mean_born_charge_e": -2.63}}, "mean_stress_in_the_plane_GPa": -9.0, "vacancies'_and_guest_anions'_sites": [{"what": "anion vacancy", "bonded_sites": ["In", "Zr", "Zr"], "nearest_dopant_A": 2.0}], "effective_polar_frequency_per_cm": 364, "ions'_part_of_the_permittivity_33": {"linear": 11.2, "between fields of ±1 MV/cm": 11.3}}}}, "changes": {"from": "ZrO2 with In on 6.25% of the cation sites and compensating vacancies on 1.56% of the O sites, as a (001) film at 0% biaxial strain", "the polar phase's static permittivity normal to the film": {"r²SCAN+rVV10": -0.7, "r²SCAN": -1.1, "PBEsol": -0.7, "LDA": 0.0, "methods_agree_on_the_sign": "too close to tell"}, "the polar phase's e33, in C/m²": {"r²SCAN+rVV10": 0.64, "r²SCAN": 0.68, "PBEsol": 0.62, "LDA": 0.56, "methods_agree_on_the_sign": "yes"}, "the polar phase's d33 with its plane clamped, in pm/V": {"r²SCAN+rVV10": 1.82, "r²SCAN": 1.89, "PBEsol": 1.85, "LDA": 1.7, "methods_agree_on_the_sign": "yes"}, "the tetragonal phase's static permittivity normal to the film, with its fourfold axis in the film's plane": {"r²SCAN+rVV10": -18.1, "r²SCAN": -21.3, "PBEsol": -21.7, "LDA": -14.3, "methods_agree_on_the_sign": "yes"}, "the monoclinic phase's static permittivity normal to the film, with its long axis (when stress-free) along the film's normal and its twofold axis in the film's plane": {"r²SCAN+rVV10": -0.4, "r²SCAN": -0.5, "PBEsol": -0.4, "LDA": -0.4, "methods_agree_on_the_sign": "yes"}}, "r²SCAN+rVV10_structure_of_the_polar_phase": {"cell_A": [[10.328, 0.0, 0.0], [0.0, 9.935, 0.0], [0.021, -0.03, 10.34]], "fractional_positions": {"In": "0.9893 0.9880 0.0115; 0.7651 0.4965 0.7442", "Zr": "0.9840 0.9902 0.5018; 0.0139 0.7607 0.7521; 0.0162 0.7593 0.2507; 0.9825 0.4901 0.0007; 0.9846 0.4947 0.4943; 0.0235 0.2780 0.7417; 0.0153 0.2576 0.2507; 0.7493 0.9835 0.7418; 0.7661 0.9892 0.2487; 0.7349 0.7596 0.9964; 0.7321 0.7567 0.4953; 0.7659 0.4902 0.2503; 0.7378 0.2591 0.0024; 0.7363 0.2605 0.5020; 0.4831 0.9913 0.0018; 0.4810 0.9906 0.4989; 0.5129 0.7561 0.7497; 0.5156 0.7584 0.2477; 0.4866 0.4868 0.0025; 0.4851 0.4890 0.5006; 0.5195 0.2601 0.7524; 0.5172 0.2583 0.2512; 0.2639 0.9894 0.7536; 0.2652 0.9895 0.2515; 0.2346 0.7574 0.0007; 0.2330 0.7590 0.5022; 0.2711 0.4931 0.7519; 0.2664 0.4903 0.2502; 0.2318 0.2585 0.0020; 0.2360 0.2581 0.4986", "O": "0.8696 0.8843 0.8693; 0.8772 0.8521 0.6236; 0.8688 0.8547 0.3754; 0.8782 0.8451 0.1270; 0.9347 0.5913 0.8236; 0.8136 0.5872 0.5499; 0.9372 0.5856 0.3115; 0.8125 0.5858 0.0633; 0.8838 0.3319 0.8771; 0.8841 0.3594 0.6205; 0.8679 0.3529 0.3738; 0.8817 0.3562 0.1266; 0.8263 0.0972 0.5893; 0.9328 0.0895 0.3260; 0.8177 0.0918 0.0752; 0.6111 0.8968 0.8728; 0.6258 0.8931 0.6203; 0.6165 0.8959 0.3725; 0.6316 0.8964 0.1219; 0.6884 0.6754 0.8123; 0.5632 0.6607 0.5666; 0.6856 0.6634 0.3127; 0.5669 0.6617 0.0644; 0.6212 0.3929 0.8778; 0.6304 0.3934 0.6238; 0.6195 0.3951 0.3757; 0.6315 0.3954 0.1273; 0.6927 0.1565 0.8231; 0.5719 0.1545 0.5752; 0.6837 0.1583 0.3245; 0.5670 0.1605 0.0710; 0.3667 0.8534 0.8746; 0.3784 0.8544 0.6253; 0.3672 0.8523 0.3747; 0.3830 0.8537 0.1243; 0.4389 0.5851 0.8199; 0.3158 0.5878 0.5687; 0.4366 0.5868 0.3163; 0.3171 0.5872 0.0684; 0.3694 0.3510 0.8751; 0.3832 0.3516 0.6260; 0.3692 0.3536 0.3749; 0.3815 0.3512 0.1257; 0.4289 0.0922 0.8205; 0.3156 0.0895 0.5714; 0.4336 0.0892 0.3210; 0.3147 0.0879 0.0692; 0.1172 0.8947 0.8773; 0.1287 0.8986 0.6273; 0.1184 0.8957 0.3779; 0.1371 0.8886 0.1312; 0.1869 0.6648 0.8140; 0.0633 0.6637 0.5700; 0.1843 0.6590 0.3224; 0.0664 0.6593 0.0678; 0.1256 0.4024 0.8729; 0.1336 0.4005 0.6242; 0.1193 0.3943 0.3742; 0.1321 0.3966 0.1245; 0.1591 0.1518 0.8244; 0.0680 0.1626 0.5711; 0.1843 0.1594 0.3221; 0.0690 0.1635 0.0764"}}, "notes_on_the_results": {"doubts": ["The methods disagree widely on the polar phase's e33, in C/m²: from -0.93 to -0.53."]}, "run_times": ["one phase's search with PET-MAD, and its r²SCAN+rVV10 relaxations in our DFT code, 6 runs (95 atoms): 459 to 1,641 s each on 8 vCPUs (AMD EPYC).", "one phase's r²SCAN+rVV10 relaxations in our DFT code as a clamped film, with starts and steps from PET-MAD, 3 runs (95 atoms): 171 to 500 s each on 8 vCPUs (AMD EPYC, Intel Xeon).", "r²SCAN+rVV10 relaxations and responses to fields and strains, for 3 phases, in our DFT code (95 atoms): 171 s on one H100.", "the phases relaxed again in r²SCAN, in our DFT code, with steps from PET-MAD (95 atoms): 169 s on 8 vCPUs (AMD EPYC).", "r²SCAN relaxations and responses to fields and strains, for 3 phases, in our DFT code (95 atoms): 99 s on one H100.", "the phases relaxed again in PBEsol, in our DFT code, with steps from PET-MAD (95 atoms): 131 s on 8 vCPUs (Intel Xeon).", "PBEsol relaxations and responses to fields and strains, for 3 phases, in our DFT code (95 atoms): 82 s on one H100.", "the phases relaxed again in LDA, in our DFT code, with steps from PET-MAD (95 atoms): 421 s on 8 vCPUs (Intel Xeon).", "LDA relaxations and responses to fields and strains, for 3 phases, in our DFT code (95 atoms): 68 s on one H100.", "HSE06 single points in our DFT code, with a search for lower electronic states (95 atoms): 24 s on one H100."]}